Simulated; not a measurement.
{"formula": "Mo3NiB3", "space_group": "Cmcm", "property": "orbital make-up of the electronic states", "method": {"name": "r²SCAN, with Löwdin's projections of the states", "program": "our DFT code", "known_error": "In our tests on 61 crystals, our DFT code and VASP agreed within 0.05 eV on a centre and 1 point on a share nine times in ten, but another choice of orbitals often changes a share by 10 to 60% of itself, and typically moves a centre by 0.1 eV, or by 0.3 for an early metal's d and 0.7 for a metal's p."}, "notes": ["Our DFT code projects the states on free atoms' orbitals, made orthogonal by Löwdin's method, and our own script averages over energy, so counts and shares are approximate.", "A shell's centre is the mean energy of the middle 80% of its filled states, over all its element's atoms, and its marks are the means around their 10% and 90% points. Its count includes its share of the bonds, so a formally empty shell has one too.", "Energies are from the Fermi level, and states are counted down to −12 eV, or −17 for Mo 4d and B 2p. A shell may have gaps between its marks, so its centre is a mean and needn't be a level. Weight in a distant band can pull a mark far out, and the centre too.", "Densities of states are of both spins, and are converged to about 5%, except beside narrow peaks and in dips. Those at the Fermi level are averaged over about 0.1 eV, so beside a steep edge they take in its tail.", "The rest of the states lies in shells that aren't named, such as most elements' outer s, or in no orbital, as between the atoms. Most metals' empty p shells aren't projected on, so their neighbours' counts and shares take in part of that weight."], "structure": {"cell": {"a": 3.177, "b": 8.41, "c": 10.73}, "sites": [["Mo", "4c", 0, 0.0006, 0.25], ["Mo", "8f", 0, 0.287, 0.1086], ["Ni", "4a", 0, 0, 0], ["B", "4c", 0, 0.7064, 0.25], ["B", "8f", 0, 0.4122, 0.6039]], "relaxed_in": "r²SCAN", "starting_structure": "a calculated one from the Materials Project"}, "values": {"filled_shells": {"Mo 4d": {"electrons_per_atom": 5.1, "centre_eV": -3.66, "lower_mark_eV": -7.4, "upper_mark_eV": -0.9}, "Ni 3d": {"electrons_per_atom": 8.7, "centre_eV": -2.97, "lower_mark_eV": -5.1, "upper_mark_eV": -1.1}, "B 2p": {"electrons_per_atom": 2.5, "centre_eV": -5.06, "lower_mark_eV": -8.8, "upper_mark_eV": -2.3}}, "states_at_the_fermi_level_per_eV_per_atom": 0.35, "mean_states_per_eV_per_atom_in_ranges_from_the_fermi_level": {"−1.5 to 0 eV": 0.4, "−0.3 to 0 eV": 0.35, "0 to 0.3 eV": 0.36, "0 to 1.5 eV": 0.55}, "shares_at_the_fermi_level_percent": {"Mo 4d": 68, "Ni 3d": 18, "B 2p": 10, "the rest": 4}, "states_at_the_fermi_level_per_eV_per_atom_of_its_element": {"Mo 4d": 0.55, "Ni 3d": 0.45, "B 2p": 0.085}}, "ground_state": {"method": "r²SCAN", "program": "our DFT code", "energy_above_hull_meV_per_atom": 0, "magnetic_order": "none"}, "notes_on_the_results": {"notes": ["Within 1.5 eV of the Fermi level the density of states, per eV and atom and averaged over about 0.1 eV, is highest (0.84) at the upper end of that range. Within 1.5 eV of the Fermi level it is lowest (0.30) at −0.40 eV."]}, "run_times": {"this_property": ["Our DFT code, r²SCAN single point with density of states (14 atoms, 576 k-points, 2,904-point k-mesh for the density of states): 38 s on 16 vCPUs (AMD EPYC)."]}}